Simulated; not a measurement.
{"formula": "Nb3Si", "space_group": "P4_2/n", "property": "phonon-limited electrical resistivity", "method": {"name": "Harmonic phonons and their coupling to the electrons by linear response in PBEsol, without spin–orbit coupling, and then the Boltzmann equation, whose result our own script scales to the converged plasma energy", "program": "dft", "known_error": "In our tests on 16 compounds, which were without spin–orbit coupling, it gave 0.45 to 1.6 times the measured resistivities, and typically 0.75 times."}, "notes": ["The mesh of phonons stands for a supercell 14 Å wide. The electrons' smearing of 0.4 eV, with which the phonons were calculated, can hide a weak charge-density wave. For the sums over the Fermi surface, the phonons and their coupling were interpolated onto a much denser mesh.", "The resistivity that is given without an axis is the inverse of the conductivity's mean over directions, the mean free path is a mean too, and the plasma energy a root mean square.", "The mean free path isn't scaled to the converged plasma energy, and its convergence with the mesh for the Fermi surface wasn't checked. With an eighth of the points on the mesh for the Fermi surface, the resistivity comes out within 1%, and the wire's differs by under 1%. The full mesh's density of states is within 3% of the converged one. The phonons' own mesh wasn't refined. At q = (0.5, 0, 0), q = (0.5, 0, 0.5), q = (0.5, 0.5, 0) and q = (0.5, 0.5, 0.5) in the reciprocal axes of the cell that is given, where a distortion would double the primitive cell, the phonons are merely interpolated, so an instability there could be missed.", "In our tests on 19 superconductors, which were without spin–orbit coupling, λ in PBEsol missed the value inferred from experiment by a factor of 1.4 on average.", "It's in PBEsol since the DFT code's linear response in r²SCAN, as we've set it up, could have outlasted the time that we give a run."], "caution": "Some of these results are doubtful; see the notes after them.", "structure": {"origin_choice": 2, "cell": {"a": 10.227, "c": 5.206}, "sites": [["Nb", "8g", 0.0363, 0.5602, 0.2351], ["Nb", "8g", 0.1042, 0.2335, 0.0239], ["Nb", "8g", 0.153, 0.6652, 0.7157], ["Si", "8g", 0.0444, 0.2216, 0.5303]], "relaxed_in": "r²SCAN", "starting_structure": "a measured one from the Crystallography Open Database"}, "values": {"resistivity_300K_microohm_cm": 110, "resistivity_by_axis_300K_microohm_cm": {"a": 110, "c": 110}, "resistivity_rise_300K_percent_per_K": 0.37, "resistivity_77K_microohm_cm": 16, "resistivity_of_8nm_wire_along_best_of_three_axes_300K_microohm_cm": 140, "current_weighted_mean_free_path_300K_nm": 2.7, "drude_lifetime_300K_fs": 9.8, "electronic_thermal_conductivity_by_wiedemann_franz_300K_W_per_m_K": 6.6, "plasma_energy_eV": 2.1, "plasma_energy_by_axis_eV": {"a": 2.1, "c": 2.1}, "root_mean_square_fermi_speed_1e6_m_per_s": 0.22, "states_of_both_spins_at_fermi_level_per_eV_per_atom": 0.56, "electron_phonon_coupling_lambda": 0.4, "transport_electron_phonon_coupling": 0.4, "phonon_energy_below_which_half_of_the_transport_coupling_lies_meV": 18, "phonon_energy_below_which_half_of_the_resistivity_at_77K_lies_meV": 16}, "ground_state": {"method": "r²SCAN", "program": "dft", "energy_above_hull_meV_per_atom": 11, "magnetic_order": "none"}, "notes_on_the_results": {"notes": ["The values aren't for the structure given, but for the one to which it relaxes again in PBEsol, where its volume is 2.3% smaller.", "The density of states is averaged over much less than 0.1 eV, and a mean over that range differs from it.", "In μΩ cm, the resistivity is 1207 times the transport coupling, λ_tr, over the square of the plasma energy in eV, times 0.95 for how fully 300 K excites the phonons, and times 1.09 for the rest: the current favours the states that scatter least, and the bands change within kT of the Fermi level. The rise with temperature and the value at 77 K are by Ziman's formula, which at 77 K lay 10 to 80% above the full Boltzmann equation in our tests.", "The mean free path is so short that a real crystal's resistivity would begin to saturate, below the value given. The wire is a square one along c, the best of three directions at right angles, whose walls scatter every electron diffusely. Wires in other directions may differ: in our two tests on cubic metals, they gave up to 7% more in NiAl, and about twice as much in ReO₃."]}, "run_times": {"this_property": ["PBEsol single point (32 atoms, 24 k-points): 18 s on 4 vCPUs (AMD EPYC).", "PBEsol single point (32 atoms, 160 k-points): 15 s on 16 vCPUs (AMD EPYC).", "PBEsol relaxation (32 atoms, 72 k-points, 8 steps): 27 s on 16 vCPUs (AMD EPYC).", "PBEsol DFPT electron–phonon coupling with its ground state, Boltzmann resistivity and Eliashberg equations (32 atoms, 32 k-points, 4-point q-mesh, 864-point fine k- and q-mesh): 1.7 h on 60 vCPUs (Intel Xeon).", "Together these used 105 vCPU-hours."]}}